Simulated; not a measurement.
{"formula": "Ru2AlGe", "space_group": "P4/mmm", "property": "Mössbauer parameters", "of": {"nucleus": "99Ru"}, "method": {"name": "r²SCAN", "program": "dft", "known_error": "In our tests its isomer shifts missed 11 measured ones by 0.06 mm/s on average, of a range of 1.9."}, "notes": ["The parameters are for atoms at rest. Velocities are for the γ ray of 89.4 keV. The coupling is eQVzz, for the excited level's tabulated quadrupole moment Q of +231 mb (Stone, IAEA, INDC(NDS)-0833, 2021).", "The isomer shift is against Ru metal, from the density at the nucleus by a straight line that is fitted to the measured shifts of 11 sites. Four of those are complex ions, which we calculated in salts of our own choice. We haven't compared this nucleus's calculated couplings with measured ones."], "caution": "The crystal's structure or ground state is in some doubt; see the notes after the results.", "values": {"sites": {"Ru": {"isomer_shift_mm_per_s": -0.53, "quadrupole_coupling_mm_per_s": -0.08, "Vzz_1e21_V_per_m2": -1.07, "asymmetry": 0, "Vzz_axis": "along c"}}}, "structure": {"cell": {"a": 2.992, "c": 5.965}, "sites": [["Ru", "2g", 0, 0, 0.2565], ["Al", "1c", 0.5, 0.5, 0], ["Ge", "1d", 0.5, 0.5, 0.5]], "relaxed_in": "r²SCAN", "starting_structure": "a calculated one from the Open Quantum Materials Database"}, "ground_state": {"method": "r²SCAN", "program": "dft", "energy_above_hull_meV_per_atom": 15, "magnetic_order": "none"}, "notes_on_the_results": {"notes": ["By Löwdin's projections, Ru's d orbitals hold 7.61 electrons, and dxy + dx²−y² − (dxz + dyz)/2 − dz² is −0.02, with z along the axis of Vzz. These counts move charge from anions to cations, so they compare only between sites with like neighbours, and to about 0.03 electron. A positive imbalance makes Vzz more positive, but uneven p orbitals, which aren't counted, often outweigh it.", "The remaining notes are on the crystal's structure and ground state.", "Another structure of this formula, one from the Materials Project in space group Fm-3m, lies 5 meV per atom below the crystal."]}, "run_times": {"this_property": ["r²SCAN single point with electric field gradients (4 atoms, 18,772 k-points): 12 s on 16 vCPUs (AMD EPYC).", "r²SCAN single point with electric field gradients (4 atoms, 7,200 k-points): 35 s on 4 vCPUs (Intel Xeon).", "r²SCAN single point (4 atoms, 3,872 k-points): 21 s on 4 vCPUs (Intel Xeon).", "Together these used 6.9 vCPU-minutes."]}}